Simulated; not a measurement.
{"film": "amorphous Na₂Si₂O₅", "guest": "Zn", "charge": "+2", "method": "Plane-wave PAW DFT in our DFT code, at Γ, in fixed periodic cells with one added atom of the guest. Many starts were proposed by a learned potential, and r²SCAN found every structure here, with a cutoff of 330 eV, coarse grids and a held total spin. Energies are single points at those structures, with a free spin and the program's search for lower electronic states, in r²SCAN, r²SCAN+rVV10 and PBEsol at 570 eV, and in HSE06 and DD-PBE0 at 510 eV. (The cutoffs are smooth, and the program's warnings quote their upper ends, 10% higher.) Another method may prefer another site, spin or path than r²SCAN's. DD-PBE0 is PBE0 with 1/ε∞ of exact exchange, here 0.44. A full shell with a wide gap was tested for a magnetic state only in r²SCAN. There is no spin–orbit coupling, and no thermal or zero-point term. A cell's highest filled and lowest empty Kohn–Sham levels are given where they lie at the guest, shifted for its images, which can put them outside the gap.", "cells": "The film is modelled by 6 periodic cells, with no surface, which were chosen from 8 for a low energy, a wide gap and few dangling bonds. First the learned potential PET-MAD-S 1.6 quenched them from the melt at a median rate of about 70 K/ps, with springs to keep hot anions from pairing. r²SCAN, in an earlier build of our DFT code, then aged each by keeping whichever of over 100 local disturbances lowered it, and r²SCAN+rVV10 relaxed it to zero stress. This record uses 2 of them.", "check_against_measurements": "This film and charge haven't been checked. In the method's main check, which it missed, singly charged ions' barriers in SiO₂ and As₂Se₃ were about a quarter too low. Six looser comparisons were from 56% too low to 31% too high, and four disputed or doubtful measurements were missed by factors of 2 to 9.", "known_errors": "Cells' barriers scatter by a median 21% of their mean. A missed chain leaves a barrier too high, and a missed site too low. Searched twice as hard from another seed, 11 barriers under 2.8 eV moved by a mean of 7% (37% at worst). Higher ones are usually too high: 11 moved by a mean of 12% (39% at worst), mostly downwards. The RPA, at r²SCAN's structures, differed from 113 full shells' barriers by a mean of 4%, and VASP's r²SCAN from 14 barriers by 1%. In cells four times as large, 9 barriers at charge +1 moved by a mean of 1.4%, and 3 other saddles weren't found again. Real films have rarer and deeper traps, and other defects, than a few small cells do.", "film_alone": {"atoms_in_a_cell": {"Na": 24, "O": 60, "Si": 24}, "density_g_per_cm3": 2.49, "r²SCAN_permittivity_at_Γ_as_a_median_of_three_cells": {"static": 5.92, "optical": 2.27}, "gap_at_Γ_eV": {"r²SCAN": 4.28, "r²SCAN+rVV10": 4.16, "PBEsol": 3.69, "HSE06": 5.36, "DD-PBE0": 8.0}}, "definitions": "A cell's barrier is the highest top on the lowest chain of hops found that takes the guest from its lowest site to a site at least 10 Å away, and counts from the lowest site. The search, in r²SCAN, pulled the guest from the low sites in many directions, ran elastic bands between some of them, converged the saddles that mattered, and relaxed to both sides of each. The other methods were run only at the first site and r²SCAN's one or two highest tops, so they can miss their own highest. It's that atom's own barrier, with no field and no other defect. The charge is the whole cell's, and the barrier has no correction for its images. The film's strain energy is that of its atoms as they stand, with the guest taken away, over the untouched film. Its lasting change compares the last site with the first, each emptied and relaxed. Two of the film's atoms count as bonded up to 0.33 Å over their covalent radii's sum, unless both are Si, Ge, B or P and they share two or more N, O or C neighbours. A bond is listed as broken or made only if their distance also changes by over 0.5 Å, and a metal's contacts with metals, Si or Ge aren't listed.", "this_charge's_mean_energy_over_the_stablest_at_mid-gap_eV": {"r²SCAN": 0.0, "HSE06": 0.0}, "mean_barrier_eV": {"r²SCAN": 2.08, "r²SCAN+rVV10": 2.05, "PBEsol": 2.01, "HSE06": 2.16, "DD-PBE0": 2.26}, "methods_spread_percent_of_r²SCAN's": 12, "methods_agree_on_the_cells'_order": true, "rates": {"about": "log₁₀ of the rate a second of such a move, from each method's mean barrier, with an assumed prefactor of 10¹³ a second, no field, and the film and the charge unchanged. An error of 0.2 eV is 1.5 powers of ten at 400 °C.", "100 °C": {"r²SCAN": -15.1, "r²SCAN+rVV10": -14.7, "PBEsol": -14.1, "HSE06": -16.2, "DD-PBE0": -17.5, "r²SCAN's_slowest_and_fastest_cells": [-16.0, -14.1]}, "400 °C": {"r²SCAN": -2.6, "r²SCAN+rVV10": -2.3, "PBEsol": -2.0, "HSE06": -3.2, "DD-PBE0": -3.9, "r²SCAN's_slowest_and_fastest_cells": [-3.1, -2.0]}}, "by_cell": {"cell 1": {"search": "5 paths that a learned potential proposed, 135 pulls and 11 bands met 104 sites and 22 converged saddles, in 7,696 force calls, of which the last 3,780 gained little or nothing.", "barrier_eV": {"r²SCAN": 2.01, "r²SCAN+rVV10": 1.99, "PBEsol": 1.97, "HSE06": 2.04, "DD-PBE0": 2.14}, "r²SCAN": {"lowest_site": {"film's_bonds_changed": {"broken": {"Na–O": 7}, "made": {"Na–O": 7}}, "neighbours_Å": "O 1.92, O 1.96, O 1.97, O 2.34", "guest's_Bader_charge_e": 1.33, "cell's_moment_μB": 0, "film's_strain_energy_eV": 3.63, "atoms_within_3.6_Å_of_the_guest_xyz": "O 1.79 0.64 -0.25; O -1.82 0.20 -0.72; O 0.13 -1.97 0.01; O -1.28 0.62 1.85; O 0.02 2.47 -0.69; Si -2.45 0.58 0.72; Si 1.70 2.22 -0.54; Na -1.86 -2.18 -1.19; Na 0.95 0.64 3.00; Si 0.29 -2.96 1.24; Na 1.68 -2.36 -1.52; O 1.05 -2.24 2.50"}, "highest_top": {"distance_from_the_lowest_site_Å": 1.9, "film's_bonds_changed_since_then": {"broken": {"Na–O": 9}, "made": {"Na–O": 8}}, "neighbours_Å": "O 1.90, O 1.91, O 2.17, Na 2.68", "guest's_Bader_charge_e": 1.39, "cell's_moment_μB": 0, "film's_strain_energy_eV": 3.81, "atoms_within_3.6_Å_of_the_guest_xyz": "O -0.46 -1.34 1.27; O 1.09 1.34 0.82; O 0.44 0.56 -2.05; O -2.32 0.86 0.85; Na -0.31 0.73 2.56; O 2.33 -1.07 -1.30; Na -2.63 -1.46 0.43; Si 1.51 -0.67 -2.58; Na 3.04 0.15 0.84; O -1.95 -1.43 -2.10; Si 0.96 2.95 0.82; Si -0.53 1.63 -2.86; O -1.22 2.63 -1.79; Si -0.39 -2.34 2.51; O -0.23 -3.24 -1.21; O -0.68 3.30 0.83"}, "hops": [{"top_eV": 2.01, "neighbours_at_the_top_Å": "O 1.90, O 1.91, O 2.17, Na 2.68", "next_site_eV": 0.02, "neighbours_there_Å": "O 1.93, O 1.94, O 1.97, O 2.01", "guest_moves_Å": 3.6, "film's_largest_move_Å": 4.6, "lesser_sites_passed": 4}, {"top_eV": 1.41, "neighbours_at_the_top_Å": "O 1.84, O 1.84, O 1.97, Na 2.62", "next_site_eV": 0.51, "neighbours_there_Å": "O 1.90, O 1.90, O 2.02, O 2.08, Na 2.70", "guest_moves_Å": 2.4, "film's_largest_move_Å": 2.9, "lesser_sites_passed": 2}, {"top_eV": 0.76, "neighbours_at_the_top_Å": "O 1.85, O 1.86, O 1.98", "next_site_eV": 0.57, "neighbours_there_Å": "O 1.91, O 1.94, O 2.02, O 2.09", "guest_moves_Å": 1.3, "film's_largest_move_Å": 1.2}, {"top_eV": 1.19, "neighbours_at_the_top_Å": "O 1.95, O 1.97, O 2.14, O 2.24, Na 2.81", "next_site_eV": 0.55, "neighbours_there_Å": "O 1.93, O 1.95, O 1.97, O 2.37, O 2.46", "guest_moves_Å": 1.9, "film's_largest_move_Å": 2.0, "lesser_sites_passed": 2}, {"top_eV": 1.43, "neighbours_at_the_top_Å": "O 1.87, O 1.89, O 1.91, O 2.44", "next_site_eV": 0.85, "neighbours_there_Å": "O 1.90, O 1.94, O 1.95, O 2.15", "guest_moves_Å": 1.9, "film's_largest_move_Å": 3.5, "lesser_sites_passed": 2}, {"top_eV": 1.77, "neighbours_at_the_top_Å": "O 1.89, O 2.03, O 2.14, O 2.37, O 2.42", "next_site_eV": 1.34, "neighbours_there_Å": "O 1.89, O 1.93, O 1.94", "guest_moves_Å": 2.5, "film's_largest_move_Å": 0.8}], "film's_bonds_changed_at_the_end": {"broken": {"Na–O": 13}, "made": {"Na–O": 13}}, "lasting_change_in_the_film_eV": 0.44}}, "cell 2": {"search": "5 paths that a learned potential proposed, 1284 pulls (16 of them drawing together atoms of the film that had lost a bond) and 39 bands met 449 sites and 137 converged saddles, in 55,543 force calls, of which the last 7,674 gained little or nothing. It had gone on from a lower site that was found after it first ended.", "barrier_eV": {"r²SCAN": 2.15, "r²SCAN+rVV10": 2.11, "PBEsol": 2.05, "HSE06": 2.28, "DD-PBE0": 2.37}, "r²SCAN": {"lowest_site": {"film's_bonds_changed": {"broken": {"Na–O": 30, "Si–O": 1}, "made": {"Na–O": 31, "Si–O": 1}}, "neighbours_Å": "O 1.92, O 1.96, O 1.98, O 1.99", "guest's_Bader_charge_e": 1.36, "cell's_moment_μB": 0, "film's_strain_energy_eV": 3.89, "atoms_within_3.6_Å_of_the_guest_xyz": "O 0.52 1.67 0.80; O 0.42 -0.34 -1.88; O 1.15 -1.19 1.08; O -1.98 -0.08 -0.07; Si 0.02 -1.83 -2.39; Si 1.68 2.50 0.08; Na -1.80 -2.38 0.51; Na -0.68 1.71 -2.61; O -0.58 -2.85 -1.33; O 1.35 2.62 -1.55; Si 1.31 -1.78 2.54; Na -2.38 0.31 2.37; Si -3.24 0.34 -0.96; Na 3.35 -0.10 0.79; Na 1.96 -2.88 -0.58"}, "highest_top": {"distance_from_the_lowest_site_Å": 3.8, "film's_bonds_changed_since_then": {"broken": {"Na–O": 11}, "made": {"Na–O": 11}}, "neighbours_Å": "O 1.78, O 1.84, O 2.11, Na 2.90", "guest's_Bader_charge_e": 1.3, "cell's_moment_μB": 0, "film's_strain_energy_eV": 3.65, "atoms_within_3.6_Å_of_the_guest_xyz": "O 1.13 0.08 -1.38; O -0.95 1.22 1.01; O 0.08 -1.84 1.03; Si -1.28 0.61 2.46; Na -0.84 -1.58 -2.28; Na 0.76 2.83 0.24; O -2.52 -0.13 -1.70; Si -1.44 -2.19 1.62; O 2.44 -0.90 1.69; O -2.01 -0.84 2.27; Si 1.87 1.17 -2.31; Si 1.65 -2.31 1.56; O 0.11 0.39 3.25; Na -2.69 1.90 -0.40; O -2.30 -2.54 0.29"}, "hops": [{"top_eV": 0.76, "neighbours_at_the_top_Å": "O 1.84, O 1.88, O 1.90, Na 3.03", "next_site_eV": 0.41, "neighbours_there_Å": "O 1.91, O 1.93, O 1.97, O 1.98", "guest_moves_Å": 1.7, "film's_largest_move_Å": 1.5}, {"top_eV": 2.15, "neighbours_at_the_top_Å": "O 1.78, O 1.84, O 2.11, Na 2.90", "next_site_eV": 1.54, "neighbours_there_Å": "O 1.81, O 1.94, O 2.01, O 2.31", "guest_moves_Å": 3.2, "film's_largest_move_Å": 2.0, "lesser_sites_passed": 4}, {"top_eV": 1.94, "neighbours_at_the_top_Å": "O 1.86, O 2.08, O 2.12, O 2.25, O 2.37", "next_site_eV": 1.57, "neighbours_there_Å": "O 1.82, O 1.90, O 2.25, O 2.28", "guest_moves_Å": 2.0, "film's_largest_move_Å": 1.6, "lesser_sites_passed": 2}, {"top_eV": 1.95, "neighbours_at_the_top_Å": "O 1.87, O 1.89, O 1.97, Na 2.88", "next_site_eV": 1.58, "neighbours_there_Å": "O 1.96, O 1.97, O 2.04, O 2.06", "guest_moves_Å": 2.4, "film's_largest_move_Å": 2.9, "lesser_sites_passed": 4}, {"top_eV": 1.83, "neighbours_at_the_top_Å": "O 1.89, O 1.89, O 2.02, Na 3.23", "next_site_eV": 1.12, "neighbours_there_Å": "O 1.86, O 1.88, O 2.01, Na 3.40", "guest_moves_Å": 1.0, "film's_largest_move_Å": 1.8, "lesser_sites_passed": 1}, {"top_eV": 1.61, "neighbours_at_the_top_Å": "O 1.90, O 1.90, O 1.91", "next_site_eV": 1.0, "neighbours_there_Å": "O 1.99, O 2.03, O 2.10, O 2.11, O 2.23", "guest_moves_Å": 2.7, "film's_largest_move_Å": 3.0, "lesser_sites_passed": 1}], "film's_bonds_changed_at_the_end": {"broken": {"Na–O": 5}, "made": {"Na–O": 4}}, "lasting_change_in_the_film_eV": 0.0}}}, "run_times": ["further relaxations at one charge, in r²SCAN at the searches' cutoff, in our DFT code, 2 runs (109 atoms): 955 to 1,035 s each on 8 vCPUs (AMD EPYC, Intel Xeon).", "a stretch of the search for hops, in r²SCAN at the searches' cutoff, in our DFT code, 5 runs (109 atoms): 2,686 to 7,727 s each on 16 vCPUs (AMD EPYC, Intel Xeon).", "searches for saddles and their ends with a learned potential, and not DFT, 4 runs (109 atoms): 471 to 862 s each on one shared H100.", "saddles from proposed paths, in r²SCAN at the searches' cutoff, in our DFT code (109 atoms): 1,431 s on 8 vCPUs (AMD EPYC 9755).", "bands that could complete a lower chain, in r²SCAN at the searches' cutoff, in our DFT code, 3 runs (109 atoms): 17 to 49 s each on one H100.", "single points in r²SCAN, with the search for lower states, in our DFT code, 9 runs (108 to 109 atoms): 91 to 916 s each on 8 vCPUs (AMD EPYC, AMD EPYC 9755, Intel Xeon).", "single points in r²SCAN, then r²SCAN+rVV10, then PBEsol, with the search for lower states, in our DFT code, 4 runs (109 atoms): 66 to 119 s each on 8 vCPUs (AMD EPYC 9755).", "single points in HSE06, then DD-PBE0, with the search for lower states, in our DFT code, 4 runs (109 atoms): 15 to 19 s each on one H100.", "relaxations of the film with the guest taken out, in r²SCAN at the searches' cutoff, in our DFT code, 3 runs (108 atoms): 211 to 510 s each on 4 vCPUs (AMD EPYC, AMD EPYC 9755).", "a stretch of the search for hops, in r²SCAN at the searches' cutoff, in our DFT code, 4 runs (109 atoms): 301 to 2,048 s each on one H100.", "saddles from proposed paths, in r²SCAN at the searches' cutoff, in our DFT code (109 atoms): 127 s on one H100."]}